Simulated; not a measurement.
{"formula": "Pd6Sn2Se", "space_group": "P-62m", "property": "relaxed structure and formation energy", "method": {"name": "r²SCAN", "program": "dft", "known_error": "On alloys and other crystals with few anions or none in our tests, it missed measured formation enthalpies by 0.05 eV per atom and volumes by 1.5% on average. Its competing phases and elements may have used any of our builds. Put on one zero, their energies agreed within 0.13 meV per atom in nine of ten, but about one magnetic run in fifty ended in another state."}, "notes": ["A learned potential took the relaxation's first steps, and DFT finished it. No distortion of lower symmetry was looked for, except any that an order of spins or orbitals brings, so the crystal may be unstable against one.", "The values with spin–orbit coupling rest on a further run, with no atom moved. All the others leave it out.", "The hull is built from a list of measured and predicted phases of these elements, in the same method. Most of those were relaxed by a learned potential and then loosely by DFT, which in a few left the potential's cell as it was.", "In our tests the cohesive energies of 22 transition metals missed by 0.4 eV per atom on average, and a compound carries its elements' errors in proportion.", "The states at the Fermi level are averaged over about 0.1 eV.", "A label such as Pd1 counts that element's sites, in the structure's order.", "The formation energy is relative to fcc Pd (ferromagnetic in r²SCAN, unlike the real metal; the moments lower that metal by about 10 meV per Pd atom), grey Sn and trigonal Se.", "Our list of phases has no other structure of this formula, so none was compared."], "structure": {"cell": {"a": 7.318, "c": 3.241}, "sites": [["Pd", "3f", 0.2822, 0, 0], ["Pd", "3g", 0.6206, 0, 0.5], ["Sn", "2c", "1/3", "2/3", 0], ["Se", "1b", 0, 0, 0.5]], "relaxed_in": "r²SCAN", "before_relaxation": {"source": "a calculated one from the Alexandria database", "space_group": "P-62m", "cell": {"a": 7.409, "c": 3.233}, "sites": [["Pd", "3f", 0.2831, 0, 0], ["Pd", "3g", 0.6237, 0, 0.5], ["Sn", "2c", "1/3", "2/3", 0], ["Se", "1b", 0, 0, 0.5]]}}, "values": {"formation_energy_eV_per_atom": -0.415, "energy_above_hull_meV_per_atom": 71, "cohesive_energy_eV_per_atom": 4.15, "band_gap_eV": 0.0, "states_at_fermi_level_per_eV_per_atom": 0.28, "unenhanced_sommerfeld_coefficient_mJ_per_K2_per_mol_of_atoms": 0.65, "density_g_per_cm3": 10.55, "volume_Å3_per_atom": 16.7, "magnetic_order": "none", "formation_energy_with_spin_orbit_eV_per_atom": -0.409, "band_gap_with_spin_orbit_eV": 0.0, "states_at_fermi_level_with_spin_orbit_per_eV_per_atom": 0.28, "dimensions_of_bonding": 3, "is_polar": false, "nearest_neighbours_Å": {"Pd–Se": 2.62, "Pd–Sn": 2.65}, "neighbours": {"Pd1": "2 Se at 2.62 Å, 2 Sn at 2.65 Å and 8 Pd (2 at 2.96, 4 at 2.98 and 2 at 3.24 Å)", "Pd2": "1 Se at 2.78 Å, 4 Sn at 2.80 Å and 8 Pd (2 at 2.96, 4 at 2.98 and 2 at 3.24 Å)", "Sn": "9 Pd (3 at 2.65 and 6 at 2.80 Å) and 2 Sn at 3.24 Å", "Se": "9 Pd (6 at 2.62 and 3 at 2.78 Å)"}, "lowest_mixture_of_other_formulas": [{"formula": "Pd3Sn", "space_group": "Pm-3m", "share_of_atoms": 0.741, "formation_energy_eV_per_atom": -0.5, "structure_is_from": "the Materials Project"}, {"formula": "PdSe", "space_group": "P4_2/m", "share_of_atoms": 0.148, "formation_energy_eV_per_atom": -0.389, "structure_is_from": "the Materials Project"}, {"formula": "PdSnSe", "space_group": "Pca2_1", "share_of_atoms": 0.111, "formation_energy_eV_per_atom": -0.521, "structure_is_from": "our own calculations"}], "energy_above_that_mixture_meV_per_atom": 71}, "notes_on_the_results": {"notes": ["No lower state came from starting with parallel spins.", "Its electrons could fill whole bands, but these overlap the next by at least 1.72 eV."]}, "run_times": {"relaxation_and_ground_state": ["The learned potential PET-MAD, first guess at the structure, which DFT may not use (9 atoms): 18 s on 4 vCPUs (AMD EPYC).", "r²SCAN single point, 5 runs (9 atoms): from 17 s (275 k-points, light settings) to 29 s (275 k-points, spin-polarised, light settings) on 4 vCPUs (Intel Xeon), summing to 2.0 min.", "r²SCAN relaxation (9 atoms, 275 k-points, 5 steps): 34 s on 4 vCPUs (Intel Xeon).", "r²SCAN relaxation (9 atoms, 735 k-points, 4 steps): 11 s on 16 vCPUs (AMD EPYC).", "r²SCAN single point with band energies (9 atoms, 324 k-points, bands at 144 k-points): 44 s on 4 vCPUs (Intel Xeon).", "r²SCAN single point with density of states (9 atoms, 144 k-points, 1,152-point k-mesh for the density of states): 36 s on 4 vCPUs (Intel Xeon).", "r²SCAN+SOC single point with density of states (9 atoms, 144 k-points, 1,152-point k-mesh for the density of states): 20 s on 16 vCPUs (AMD EPYC).", "Together these used 25 vCPU-minutes."]}}